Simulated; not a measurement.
{"formula": "Rb4MgF6", "space_group": "R-3c", "property": "lattice thermal conductivity", "of": {"temperature_K": 600}, "method": {"name": "the phonons' Boltzmann equation with three-phonon, four-phonon and isotope scattering, and wave-like tunnelling between branches, on forces from r²SCAN", "program": "The DFT code, phono3py 4.13 and FourPhonon 1.3, with our own scripts for the force constants", "known_error": "In our tests near 300 K, some in PBEsol, crystals that were too anharmonic for this method or had imaginary modes came out at 0.3 to 4 times the measured value."}, "notes": ["The crystal is taken as perfectly ordered, and any mixing of its elements on one kind of site, as in a solid solution, would usually lower the conductivity, and greatly if their masses differ widely.", "An element's sites are numbered in the order in which the structure lists them.", "Wavevectors q are in the reciprocal axes of the conventional cell.", "The remaining notes are on the crystal's structure and ground state.", "The gap of a halide in r²SCAN is typically 25 to 35% too narrow, by our tests."], "caution": "Some of these results are doubtful; see the notes after them.", "structure": {"cell": {"a": 10.404, "c": 13.243}, "sites": [["Rb", "6a", 0, 0, 0.25], ["Rb", "18e", 0.3623, 0, 0.25], ["Mg", "6b", 0, 0, 0], ["F", "36f", 0.0187, 0.1674, 0.4114]], "relaxed_in": "r²SCAN", "starting_structure": "a calculated one from the Alexandria database"}, "values": {"conductivity_W_per_m_K": null}, "ground_state": {"method": "r²SCAN", "program": "dft", "energy_above_hull_meV_per_atom": 27, "magnetic_order": "none"}, "notes_on_the_results": {"notes": ["The conductivity isn't settled, since in displacements as large as thermal motion's at 600 K the cubic forces are 35.5% of the harmonic ones, and we trust force constants of the lattice at rest only up to 30%. The fitted force constants give no imaginary phonon.", "Its phonons' widths are on average 14.6% of their frequencies, where we trust this perturbation theory only up to 8%. Without four-phonon scattering, whose calculated rates are unsure once they are so high, the mean width would be 9.4%. The solution itself came to 0.62 W/(m K), as a mean over directions. That and the figures below may be far off, and count as no values. In our tests, crystals that were too anharmonic mostly came out at 0.4 to 0.9 times their measured conductivities, but CuI at 4 times. The force constants were fitted to the forces in 64 randomly displaced supercells, with Born charges found by perturbation theory with r²SCAN.", "By direction, the solution came to 0.57 W/(m K) in the plane of a and b, and 0.71 along c.", "The heat capacity is 2.15 MJ/(m³ K). In displacements as large as classical thermal motion's, the cubic forces are 35% of the harmonic ones. The strongest bonds set that figure, which says little of a loosely held atom. Over all the modes, most of which carry little heat, the phonons' widths are on average 14.6% of their frequencies, and would be 9.4% without four-phonon scattering. Four-phonon collisions make 24% of the scattering of those that carry the heat.", "Half of the heat is carried by phonons below 33 cm⁻¹, and nine tenths below 165, in a spectrum that reaches 446 and whose widest gap runs from 318 to 354. Half is carried by free paths of over 4.4 nm, in modes that hold 0.64% of the heat capacity. Half is carried by phonons that are faster than 1.9 km/s, and half by those that live longer than 1.9 ps. These medians follow whichever modes still carry the heat, so more scattering can raise them.", "By frequency, in steps of 50 cm⁻¹ from zero, the shares of the heat are 65, 17, 6, 5, 1 and 3%, with 3% above 300. By branch, counted from the lowest at each wavevector, the first 6 carry 19, 22, 19, 2, 9 and 1%, and the other 60 together 28%.", "These are the 8 modes with the largest shares of the heat on this mesh of 375 wavevectors, each with its number of equivalent wavevectors, its frequency, speed and lifetime, and their joint share: branch 3 at q = (1/5, 0, 0), ×6, 26 cm⁻¹, 3.4 km/s, 6.8 ps, 8.1%; branch 1 at q = (1/5, 0, 0), ×6, 14 cm⁻¹, 1.9 km/s, 12 ps, 4.7%; branch 2 at q = (0, 1/5, 1/5), ×6, 21 cm⁻¹, 2.2 km/s, 10 ps, 4.1%; branch 3 at q = (0, 0, 1/5), ×2, 22 cm⁻¹, 4.3 km/s, 8.2 ps, 3.4%; branch 2 at q = (1/5, 0, 1/5), ×6, 21 cm⁻¹, 2.2 km/s, 8.2 ps, 3.3%; branch 2 at q = (1/5, 0, 0), ×6, 15 cm⁻¹, 2.0 km/s, 7.6 ps, 3.1%; branch 1 at q = (0, 1/5, 1/5), ×6, 17 cm⁻¹, 1.9 km/s, 9.0 ps, 2.6%; branch 3 at q = (1/5, 0, 1/5), ×6, 32 cm⁻¹, 3.4 km/s, 2.6 ps, 2.5%. The modes nearest Γ also stand for the longer waves that the mesh misses, so their shares, and those of the lowest frequencies, depend on the mesh. The four-phonon rates are sampled at random, so the lifetime and share of a mode that is scattered mostly that way can be far off.", "It would be 18% higher without four-phonon scattering, the same with one isotope of each element, and the same by relaxation times, which treat every collision as resisting the flow. Tunnelling between modes gives 50% of it, or 0.31 W/(m K), which is left out of the shares of the heat above. Our own correction for the longest sound waves, which phono3py's mesh samples poorly, gives 8% of the conductivity. In grains of 100 nm, whose walls scatter every phonon, it is 0.59 W/(m K), or 95% as much. That includes 0.31 W/(m K) of tunnelling, which was calculated again with the walls' scattering added to the modes' widths. Of the heat in those grains, tunnelling aside, half is carried below 40 cm⁻¹ and nine tenths below 175, and the lowest three branches carry 56%. With tunnelling, the conductivity within such a grain is 0.54 W/(m K) along a, 0.54 along b and 0.68 along c. Tunnelling isn't calculated again for the mean values without four-phonon scattering and with one isotope of each element, but is held at 0.31 W/(m K).", "By the fitted force constants, the lowest optical mode at Γ is 40 cm⁻¹, with 88% of its kinetic energy on Rb (62% on Rb1 and 26% on Rb2) and 12% on F; and the lowest mode of the waves that double the cell, at q = (0, 1/2, 1), is 35 cm⁻¹, with 90% of its kinetic energy on Rb (49% on Rb1 and 41% on Rb2) and 10% on F. Under 40 cm⁻¹ the fit can be off by tens of cm⁻¹, and can hide a weak instability. A mode can be low because its atoms are heavy, so these shares needn't show which atom is held most loosely.", "At 600 K its phonons are strongly damped. Heat then also shifts their frequencies, which is left out, and can change the value by a third or more.", "A separate calculation of its harmonic spectrum, by frozen waves, found no imaginary mode at its own wavevectors."]}, "run_times": {"this_property": ["Drawing of randomly displaced supercells: 2 s on 4 vCPUs (AMD EPYC).", "r²SCAN single point, 68 runs: from 4 s (66 atoms, 4 k-points) to 57 s (110 atoms, 4 k-points) on 16 vCPUs, summing to 19 min.", "r²SCAN DFPT permittivity and Born charges with their ground state (22 atoms, 3×3×3 k-mesh, further k-points of its own for the field's response): 8 s on 16 vCPUs (AMD EPYC).", "phono3py and FourPhonon, phonon Boltzmann transport with three-phonon scattering and randomly sampled four-phonon processes, after a fit of force constants to given forces (22 atoms, 375 three-phonon q-points): 4.6 min on 16 vCPUs (AMD EPYC).", "Together these used 6.3 vCPU-hours."]}}